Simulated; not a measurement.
{"formula": "Lu5Rh4Ge10", "space_group": "P4/mbm", "property": "orbital make-up of the electronic states", "method": {"name": "r²SCAN, with Löwdin's projections of the states", "program": "our DFT code", "known_error": "In our tests on 61 crystals, our DFT code and VASP agreed within 0.05 eV on a centre and 1 point on a share nine times in ten, but another choice of orbitals often changes a share by 10 to 60% of itself, and typically moves a centre by 0.1 eV, or by 0.3 for an early metal's d and 0.7 for a metal's p."}, "notes": ["Our DFT code projects the states on free atoms' orbitals, made orthogonal by Löwdin's method, and our own script averages over energy, so counts and shares are approximate.", "A shell's centre is the mean energy of the middle 80% of its filled states, over all its element's atoms, and its marks are the means around their 10% and 90% points. Its count includes its share of the bonds, so a formally empty shell has one too.", "Energies are from the Fermi level, and states are counted down to −12 eV, or −17 for Lu 5d, Ge 4s and Ge 4p. A shell may have gaps between its marks, so its centre is a mean and needn't be a level. Weight in a distant band can pull a mark far out, and the centre too.", "Densities of states are of both spins, and are converged to about 5%, except beside narrow peaks and in dips. Those at the Fermi level are averaged over about 0.1 eV, so beside a steep edge they take in its tail.", "The rest of the states lies in shells that aren't named, such as most elements' outer s, or in no orbital, as between the atoms. Most metals' empty p shells aren't projected on, so their neighbours' counts and shares take in part of that weight.", "The d shell of Lu is wide enough to take in part of the neighbours' states, so its weight in the filled states and at the Fermi level can be too high.", "r²SCAN puts Lu's filled 4f levels too high, so their centre is too shallow.", "These states are calculated without spin–orbit coupling, which would split Lu 4f."], "structure": {"cell": {"a": 12.869, "c": 4.216}, "sites": [["Lu", "2a", 0, 0, 0], ["Lu", "4h", 0.1132, 0.6132, 0.5], ["Lu", "4h", 0.3265, 0.8265, 0.5], ["Rh", "8i", 0.0204, 0.2455, 0], ["Ge", "4g", 0.4332, 0.9332, 0], ["Ge", "8i", 0.163, 0.7993, 0], ["Ge", "8j", 0.0064, 0.1557, 0.5]], "relaxed_in": "r²SCAN", "starting_structure": "a calculated one from the Materials Project"}, "values": {"filled_shells": {"Lu 5d": {"electrons_per_atom": 2.2, "centre_eV": -3.18, "lower_mark_eV": -9.2, "upper_mark_eV": -0.5}, "Lu 4f": {"electrons_per_atom": 14.0, "centre_eV": -5.21, "lower_mark_eV": -5.6, "upper_mark_eV": -4.8}, "Rh 4d": {"electrons_per_atom": 8.4, "centre_eV": -3.21, "lower_mark_eV": -5.2, "upper_mark_eV": -1.3}, "Ge 4s": {"electrons_per_atom": 1.3, "centre_eV": -8.97, "lower_mark_eV": -11.2, "upper_mark_eV": -4.0}, "Ge 4p": {"electrons_per_atom": 2.8, "centre_eV": -3.42, "lower_mark_eV": -7.3, "upper_mark_eV": -0.9}}, "states_at_the_fermi_level_per_eV_per_atom": 0.34, "mean_states_per_eV_per_atom_in_ranges_from_the_fermi_level": {"−1.5 to 0 eV": 0.49, "−0.3 to 0 eV": 0.36, "0 to 0.3 eV": 0.34, "0 to 1.5 eV": 0.29}, "shares_at_the_fermi_level_percent": {"Ge 4p": 36, "Lu 5d": 30, "Rh 4d": 23, "Ge 4s": 5, "the rest": 5}, "states_at_the_fermi_level_per_eV_per_atom_of_its_element": {"Lu 5d": 0.39, "Lu 4f": 0.003, "Rh 4d": 0.37, "Ge 4s": 0.034, "Ge 4p": 0.23}}, "ground_state": {"method": "r²SCAN", "program": "our DFT code", "energy_above_hull_meV_per_atom": 0, "magnetic_order": "none"}, "notes_on_the_results": {"notes": ["Within 1.5 eV of the Fermi level the density of states, per eV and atom and averaged over about 0.1 eV, is highest (0.67) at −1.40 eV. Within 1.5 eV of the Fermi level it is lowest (0.23) at +1.25 eV."]}, "run_times": {"this_property": ["Our DFT code, r²SCAN single point with density of states (38 atoms, 81 k-points, 400-point k-mesh for the density of states): 3.8 min on 16 vCPUs (Intel Xeon)."]}}